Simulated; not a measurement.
{"formula": "MnGeN2", "space_group": "Pna2_1", "property": "magnetic ordering temperature, exchange couplings and magnons", "method": {"name": "r²SCAN linear response, with a classical Monte Carlo", "program": "The DFT code and UppASD 6.0.2"}, "notes": ["The spins are turned slightly, with all the electrons free to relax, and the energy is mapped on E = −Σ J e·e over pairs of unit vectors, so a positive J favours parallel spins.", "The magnons are from linear spin-wave theory without anisotropy.", "The Curie–Weiss temperature is much rougher than an ordering temperature, and can have the wrong sign where couplings compete.", "A coupling's neighbours are the number of such pairs that an atom of its first site has, on average.", "With the same couplings, quantum spins S would have mean-field and Curie–Weiss temperatures (S + 1)/S times as large as these classical ones.", "The remaining notes are on the crystal's structure and ground state.", "A real form can lie above another if it is made at high pressure or temperature. DFT can also misrank two forms, as r²SCAN puts rutile above anatase, and hcp Co above bcc.", "r²SCAN can choose the wrong magnetic order, or give one to a crystal that really has none."], "caution": "The crystal's structure or ground state is in some doubt; see the notes after the results.", "values": {"neel_temperature_K": 456, "mean_field_temperature_K": 758, "curie_weiss_temperature_K": -884, "model_keeps_the_order": true, "magnon_bandwidth_meV": 84, "fastest_magnon_speed_km_per_s": 28, "slowest_magnon_speed_km_per_s": 19, "mean_spins_with_what_they_induce_μB": {"Mn": 4.81}, "chief_couplings": [{"pair": "Mn–Mn", "distance_Å": 3.19, "neighbours": 2, "spins": "opposed", "J_meV": -60.5}, {"pair": "Mn–Mn", "distance_Å": 3.22, "neighbours": 2, "spins": "opposed", "J_meV": -41.3}, {"pair": "Mn–Mn", "distance_Å": 4.62, "neighbours": 4, "spins": "parallel", "J_meV": -0.5}, {"pair": "Mn–Mn", "distance_Å": 5.26, "neighbours": 2, "spins": "parallel", "J_meV": -3.4}, {"pair": "Mn–Mn", "distance_Å": 5.53, "neighbours": 2, "spins": "parallel", "J_meV": -1.2}, {"pair": "Mn–Mn", "distance_Å": 5.53, "neighbours": 2, "spins": "parallel", "J_meV": -0.1}, {"pair": "Mn–Mn", "distance_Å": 6.15, "neighbours": 2, "spins": "opposed", "J_meV": -1.9}, {"pair": "Mn–Mn", "distance_Å": 6.15, "neighbours": 2, "spins": "opposed", "J_meV": -0.5}]}, "measured": ["Measured: Néel temperature 175 °C, or 448 K (approximate).", "Measured: Néel temperature 448 K (approximate).", "Measured: Néel temperature 175 °C (approximate)."], "structure": {"cell": {"a": 5.451, "b": 6.61, "c": 5.256}, "sites": [["Mn", "4a", 0.0781, 0.125, 0], ["Ge", "4a", 0.0722, 0.625, 0.0008], ["N", "4a", 0.0625, 0.6048, 0.355], ["N", "4a", 0.1018, 0.1459, 0.3978]], "relaxed_in": "r²SCAN", "starting_structure": "a calculated one from the Materials Project"}, "ground_state": {"method": "r²SCAN", "program": "dft", "energy_above_hull_meV_per_atom": 7, "magnetic_order": "antiferromagnetic"}, "notes_on_the_results": {"notes": ["In this calculation it is an insulator.", "All of one atom's couplings add up to: Mn +196 meV. In such a sum each counts as positive where it favours this order. The model fades them out between 7 and 14 Å, and each sum is of the faded ones, though the chief couplings are given whole. In the model, parallel spins lie 212 meV per spin above this order, with the structure held.", "In the model this order is stable against every small turn, so no spiral, canting or other order lies lower.", "The response is on a k-mesh of 108 points, with a smearing of 0.05 eV.", "For Cr, Mn, Fe and Ni, r²SCAN's couplings are usually too strong (judging by Alaei et al., arXiv:2504.15764). Classical spins order too low, which partly hides that in the temperature.", "The remaining notes are on the crystal's structure and ground state.", "The crystal lies 7 meV per atom above another structure of this formula, one from our own calculations in space group I-42d.", "Without a U, the gap in r²SCAN of a compound with moments on an open d shell can be several times too narrow."]}, "run_times": {"this_property": ["r²SCAN single point (16 atoms, 72 k-points, spin-polarised, light settings): 22 s on 4 vCPUs (AMD EPYC).", "r²SCAN single point with exchange couplings (16 atoms, 108 k-points, spin-polarised): 4.9 min on 16 vCPUs (Intel Xeon).", "UppASD, classical Heisenberg Monte Carlo temperature scan with the model's ground state and spin waves (4 spins and 492 couplings per cell, supercells of some thousands of spins): 2.1 min on 2 vCPUs (AMD EPYC).", "Together these used 84 vCPU-minutes."]}}